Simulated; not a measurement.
{"formula": "Hg4CdF10", "space_group": "I4/m", "property": "Bader charges", "method": {"name": "r²SCAN, with Bader's analysis of the density", "program": "our DFT code", "known_error": "In our tests on over 100 crystals, our DFT code's and VASP's mean charges of an element differed by 0.01 e in the median, and by about 0.3 e at most, in perchlorates, where our DFT code's match a calculation with all the electrons."}, "notes": ["A Bader charge is not an oxidation state: in a salt it's usually smaller, and in an alloy it also counts how the atoms share the space.", "Our own script averages the atoms' charges, and gives any maximum of the density on a bond between two like atoms of a non-metal or metalloid to those atoms.", "The values leave out spin–orbit coupling.", "The remaining notes are on the crystal's structure and ground state.", "The gap of a halide in r²SCAN is typically 25 to 35% too narrow, by our tests.", "With spin–orbit coupling a gap in r²SCAN is usually too narrow, so it needn't be nearer the real one than the gap without."], "values": {"mean_charges_e": {"Hg": 1.38, "Cd": 1.54, "F": -0.7}, "mean_basin_volumes_Å3": {"Hg": 17.2, "Cd": 13.9, "F": 12.7}}, "structure": {"cell": {"a": 8.721, "c": 5.517}, "sites": [["Hg", "8h", 0.2011, 0.3996, 0], ["Cd", "2a", 0, 0, 0], ["F", "4d", 0, 0.5, 0.25], ["F", "16i", 0.0986, 0.1962, 0.2455]], "relaxed_in": "r²SCAN", "starting_structure": "a calculated one from the Alexandria database"}, "ground_state": {"method": "r²SCAN", "program": "our DFT code", "energy_above_hull_meV_per_atom": 1, "magnetic_order": "none"}, "run_times": {"this_property": ["Our DFT code, r²SCAN single point with Bader charges (15 atoms, 180 k-points): 27 s on 4 vCPUs (Intel Xeon)."]}}